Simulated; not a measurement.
{"property": "capture of carriers at a defect's level", "host": "monoclinic HfO₂", "formula": "HfO2", "space_group": "P2_1/c", "defect": "Ca on a site of Hf next to Si on a site of Hf", "symbol": "Ca_Hf–Si_Hf", "level": "(-2/-3)", "series": ["Capture at the levels of Ca_Hf–Si_Hf in monoclinic HfO₂", "Capture at the (-2/-3) level of Ca_Hf in monoclinic HfO₂, alone and with a neighbouring defect", "Capture at the (-2/-3) level of Si_Hf in monoclinic HfO₂, alone and with a neighbouring defect"], "method": "Every value is calculated by DFT, and not measured, in our plane-wave PAW DFT code. Each is under its method's name: the screened hybrid HSE06; DD-r²SCAN, which is r²SCAN with a share of 1/ε∞ = 0.22 of unscreened exact exchange; the middle-range hybrid HISS; or plain r²SCAN, whose gap is too narrow. The cell has 144 sites, on r²SCAN's lattice, with one mean-value k-point and smooth cutoffs centred on 510 eV (HSE06 and HISS) and 540 eV (DD-r²SCAN and r²SCAN). Each charge's start came from a search of many sites, shapes and spins in r²SCAN and HSE06, on an earlier build. HSE06 relaxed those starts. To find two states that a downhill path joins, one charge's structure is then given the other charge and relaxed. Each method relaxed both states at those spins, and followed each along the line through the minima, with closed shells kept unpolarised. Lower electronic states were searched for at both minima's structures, and not at the other points. The points take a looser SCF tolerance than the default, which moved a test's energy by under 0.2 meV. Where the carrier leaves its orbital on the defect, the difference of the two curves is extended as a straight line. Levels have Kumagai and Oba's correction (Phys. Rev. B 89, 195205), and count from that method's own band edges. The ions beyond the cell are added, as a second vibration that a point charge displaces, to the relaxation energies, Huang–Rhys factors, light, barriers and cross-sections. Cross-sections follow Alkauskas, Yan and Van de Walle (Phys. Rev. B 90, 075202), on each method's anharmonic curves. All take HSE06's electron–phonon coupling with the bands within 26 meV of the edge, uncorrected for the cell's charge, and a point charge's Sommerfeld factor at HSE06's harmonic mean mass. That analysis is by our own code. There is no spin–orbit coupling, dispersion term, vibrational entropy or narrowing of the gap by vibrations.", "lab_check": {"result": "This kind missed most of the marks that were set before it was compared with measurements. Only its levels passed. The figures are HSE06's, mostly for Si, Ge and GaN, and no gate oxide or silicon nitride was checked.", "levels": "Passed in HSE06 and DD-r²SCAN, and missed in the other two. 55 of 57 were found, and missed by 0.13 eV on average (10% of the gap), and by up to 0.67. DD-r²SCAN's missed by 0.13, HISS's by 0.18 and r²SCAN's by 0.28. Differences within a host missed by 0.14 eV, which is 90% of their mean size, though those over 0.2 eV had the right sign in 93% of pairs. The only three in oxides (Ga₂O₃ and ZnO) were all about 0.4 eV too shallow (34 to 71% of their depth). HSE06's gaps of GaN and AlN are 8% too narrow, and the other hybrids' 5 to 16% too wide. Oxides' gaps may be further off.", "relaxation_energies": "Missed. 20 were too large by 0.17 eV on average (53% of the measured mean), as an offset and not a factor, and the other hybrids' were larger still. In GaN about 0.07 eV of that comes from how the measured ones are defined. Changes within a host were good to 28%, and those over 0.1 eV had the right sign in 96% of pairs. Ten phonon energies were 37% too low, largely as they leave out the ions beyond the cell.", "light": "Missed. All 16 energies were too low, by 0.45 eV on average (17%; DD-r²SCAN's missed by 12% and HISS's by 11%) and by up to 1.3 in ZnO, though changes over 0.2 eV within a host all had the right sign. Ten widths in GaN were within 11% on average, but their order was unreliable.", "cross_sections": "Missed badly. 30 of 44 got a value. The 16 that release under three times their relaxation energy were off by a median factor of 10, and by up to 10⁵. The other 14 were off by a median factor of about 6,000, and by up to 10¹⁰ or more, nearly all too low, as were all 7 at attractive centres.", "barriers": "Missed. The cross-sections' own had a value for only 11, which missed by 0.02 eV on average, or as much as their size. Of the 16 classical barriers on the curves, 8 were under 0.1 eV, and the rest were 0.12 to 2.3 eV. So a high barrier or a small cross-section here doesn't show that the real capture is slow."}, "known_error": "A random sample, of 69 levels of 25 defects, was repeated in HSE06 in a cell about twice as large, at one k-point. In gaps over 2 eV the levels moved by 0.3% of the gap on average, the relaxation energies by 1.5% of their mean and the barriers by 5% of theirs. In narrower gaps those were 1.3%, 7% and 27%, the last mostly in a few cases. Cross-sections typically moved under twofold, but at worst by over 10⁵ (in Ge). By the later, fuller set of those repeats, about one in nine distances between the minima, and one in seven Huang–Rhys factors, moved by 10% or more. Searching 26 crossings in all coordinates changed their barriers by about 20% of their mean, and lowered 5 by over 0.1 eV. In a small cell, VASP's HSE06 repeated 172 sums of the two relaxation energies to 0.3% of their mean in the wider gaps, and to 0.5% in the narrower. In one more it ended in another electronic state, and was 55% higher. A barrier that rests on an extended curve is rough. Searching 61 defects again, with three times the random moves, found a lower state at 7 of their 183 stable charges (4%).", "definitions": "Q is the mass-weighted distance along the straight line from the higher charge's minimum (x = 0) to the lower's (x = 1). A charge's relaxation energy is its energy at the other's structure above its own minimum. Its phonon energy is from the cell's curvature along Q about that minimum, and its Huang–Rhys factor counts the phonons in its relaxation. A barrier on the curves is the least classical energy at which the two states meet, with the carrier at its band's edge. Tunnelling or a crossing off the line can make a real activation energy far lower, and a repulsive centre's field adds to it. Marcus's is (released − λ)²/4λ, for the mean relaxation energy λ, where the two are within twofold. A capture is inverted if it releases more than the final charge's relaxation energy. Light's energies are vertical ones, between the level and that band's edge. They're given where they lie in the gap and both charges keep the carrier on the defect, and don't show that it glows. A width is at half height, for a Gaussian. It takes one vibration along the line for all those in the cell, and so is narrower than they would give wherever soft and stiff ones both take part. A cross-section is for direct capture by many phonons alone, into one final structure, and is the coefficient over √(3kT/m), with the density-of-states mass. It leaves out capture through excited or hydrogen-like states, other vibrations, Auger capture and light, so a real one can be far larger. The carrier is taken to be in its band, though many oxides trap holes by themselves. A host's atom between the sites, with an empty site beside it, has sometimes just swung aside by about 1 Å, with its bonds whole. A small v is a vacancy.", "notes_with_values_in_HSE06_unless_they_name_another_method": ["In this host HSE06 traps a hole with no defect, about 0.11 eV from its band's edge. So a defect binds one only by as much as its level is deeper than that.", "Some of these results are doubtful; see the notes after them."], "band_gap_eV": {"HSE06": 5.72, "DD-r²SCAN": 6.58, "HISS": 6.58, "r²SCAN": 4.59}, "level_above_valence_band_eV": {"HSE06": 5.25, "DD-r²SCAN": 5.66, "HISS": 5.92, "r²SCAN": 4.39}, "distance_between_the_minima_u½Å": {"HSE06": 5.92, "DD-r²SCAN": 6.05, "HISS": 6.02, "r²SCAN": 5.82}, "longest_move_of_an_atom_Å": {"HSE06": 0.75, "DD-r²SCAN": 0.77, "HISS": 0.77, "r²SCAN": 0.73}, "part_of_each_relaxation_energy_from_ions_beyond_the_cell_eV": 0.28, "states": [{"charge": -2, "net_spin_μB": 0, "structure_in_HSE06": "One Ca lies on a 7-fold site of Hf, with 7 O at 2.18 to 2.42 Å. One Si lies 0.56 Å from a 7-fold site of Hf, with 4 O at 1.61 to 1.71 Å. Those two atoms are 2.99 Å apart.", "relaxation_energy_eV": {"HSE06": 2.17, "DD-r²SCAN": 2.26, "HISS": 2.36, "r²SCAN": 2.02}, "phonon_energy_meV": {"HSE06": 50, "DD-r²SCAN": 52, "HISS": 53, "r²SCAN": 49}, "Huang_Rhys_factor": {"HSE06": 41.0, "DD-r²SCAN": 42.0, "HISS": 43.0, "r²SCAN": 39.0}}, {"charge": -3, "net_spin_μB": 1, "structure_in_HSE06": "One Ca lies on a 7-fold site of Hf, with 7 O at 2.19 to 2.38 Å. One Si lies 0.64 Å from a 7-fold site of Hf, with 3 O at 1.64 to 1.67 Å. Those two atoms are 2.91 Å apart.", "relaxation_is_a_rough_one_from_an_extended_curve_in": "HSE06, DD-r²SCAN, HISS and r²SCAN", "relaxation_energy_eV": {"HSE06": 2.32, "DD-r²SCAN": 2.66, "HISS": 2.83, "r²SCAN": 2.0}, "phonon_energy_meV": {"HSE06": 31, "DD-r²SCAN": 32, "HISS": 32, "r²SCAN": 30}, "Huang_Rhys_factor": {"HSE06": 69.0, "DD-r²SCAN": 78.0, "HISS": 82.0, "r²SCAN": 60.0}}], "electron_capture": {"reaction": "Ca_Hf–Si_Hf(-2) + e⁻ → Ca_Hf–Si_Hf(-3)", "centre": "repulsive", "energy_released_eV": {"HSE06": 0.47, "DD-r²SCAN": 0.92, "HISS": 0.66, "r²SCAN": 0.2}, "barrier_rests_on_an_extended_curve_in": "HSE06, DD-r²SCAN, HISS and r²SCAN", "Marcus's_barrier_eV": {"HSE06": 0.35, "DD-r²SCAN": 0.24, "HISS": 0.36, "r²SCAN": 0.41}, "absorbed_light_that_frees_the_carrier_eV": {"HSE06": 2.64, "DD-r²SCAN": 3.18, "HISS": 3.01, "r²SCAN": 2.22}, "direct_multiphonon_cross_section_at_300_K_cm²": {"HSE06": "under 1e-24", "DD-r²SCAN": "under 1e-24", "HISS": "under 1e-24", "r²SCAN": "under 1e-24"}, "in_HSE06": {"coupling_eV_per_u½Å": 0.029, "coupling_taken_at": "Ca_Hf–Si_Hf(-3)", "Sommerfeld_factor_at_300_K": 0.00016}}, "hole_capture": {"reaction": "Ca_Hf–Si_Hf(-3) + h⁺ → Ca_Hf–Si_Hf(-2)", "centre": "attractive", "energy_released_eV": {"HSE06": 5.25, "DD-r²SCAN": 5.66, "HISS": 5.92, "r²SCAN": 4.39}, "barrier_on_the_curves_eV": {"HSE06": "not found, as the level stops moving", "DD-r²SCAN": "not found, as the level stops moving", "HISS": "not found, as the level stops moving", "r²SCAN": "not found, as the level stops moving"}, "Marcus's_barrier_eV": {"HSE06": 1.01, "DD-r²SCAN": 1.04, "HISS": 1.07, "r²SCAN": 0.7}, "emitted_light_eV": {"HSE06": 3.08, "DD-r²SCAN": 3.4, "HISS": 3.56, "r²SCAN": 2.37}, "its_width_at_0_K_eV": {"HSE06": 0.42, "DD-r²SCAN": 0.42, "HISS": 0.43, "r²SCAN": 0.42}, "no_cross_section": "The curves give none."}, "agreement_between_methods": {"the_level_lies": {"in the gap's upper half": "HSE06, DD-r²SCAN, HISS and r²SCAN"}, "the_electron's_capture_is": {"not inverted": "HSE06, DD-r²SCAN, HISS and r²SCAN"}, "the_hole's_capture_is": {"inverted": "HSE06, DD-r²SCAN, HISS and r²SCAN"}, "range_of_λ_among_the_hybrids_as_percent_of_its_mean": 14}, "atoms_in_HSE06": {"orbital_that_takes_the_carrier": "By Löwdin's projections at x = 0.43 and one k-point, which can make like atoms differ, it has 45% on Si1 (mostly s), 8% on O4 (mostly p) and 6% on Hf1 (mostly d), and 6% on the half of the atoms that is furthest from the defect.", "bonds_and_near_distances_that_change_most_Å_from_-2_to_-3": ["O4–Si1 1.710 → 2.756", "Hf4–O4 2.729 → 2.089", "O4–Hf2 2.363 → 2.075", "O4–Hf3 2.398 → 2.127", "Hf5–O10 2.230 → 2.116", "Hf4–O11 1.989 → 2.095"], "columns": "atom | place at x = 0, in Å from the defect's middle | move to x = 1, in Å | moments at x = 0 and 1, in μB | Bader charges likewise", "nearest_atoms": ["Ca1 | -0.93 0.14 -1.17 | -0.11 0.04 -0.03 | 0.00 0.01 | 1.60 1.58", "Si1 | 0.93 -0.14 1.17 | -0.06 -0.26 -0.24 | 0.00 0.56 | 3.28 2.52", "O1 | -0.32 0.86 0.93 | 0.02 -0.10 0.00 | 0.00 0.06 | -1.55 -1.55", "O2 | 1.08 -0.78 -0.37 | -0.28 -0.21 -0.26 | 0.00 0.06 | -1.55 -1.55", "O3 | 0.30 -1.51 1.88 | -0.06 -0.17 -0.09 | 0.00 0.05 | -1.55 -1.54", "O4 | 1.97 0.81 2.13 | 0.22 0.54 0.47 | 0.00 0.04 | -1.57 -1.36", "O5 | 0.24 1.82 -1.92 | -0.02 0.02 0.03 | 0.00 0.00 | -1.36 -1.36", "O6 | -1.75 -1.36 -2.62 | 0.00 0.01 -0.03 | 0.00 0.00 | -1.40 -1.41", "O7 | -2.16 -1.42 0.12 | -0.03 -0.02 -0.01 | 0.00 0.00 | -1.40 -1.40", "O8 | -2.67 1.40 -0.07 | 0.00 0.01 0.01 | 0.00 0.00 | -1.41 -1.41", "O9 | -2.20 1.31 -2.85 | -0.01 0.02 -0.01 | 0.00 0.00 | -1.41 -1.41", "Hf1 | 1.97 -2.31 -1.45 | -0.01 -0.07 -0.08 | 0.00 0.02 | 2.77 2.76", "Hf2 | 3.65 2.31 1.39 | 0.00 0.01 0.08 | 0.00 0.01 | 2.77 2.76", "Hf3 | 3.24 0.11 4.04 | -0.01 0.10 0.02 | 0.00 0.01 | 2.76 2.75", "Hf4 | 0.96 2.83 3.67 | 0.10 -0.07 -0.02 | 0.00 0.01 | 2.73 2.76", "O10 | 2.56 3.81 2.68 | 0.04 0.14 0.00 | 0.00 0.00 | -1.42 -1.41", "Hf5 | 3.26 5.39 4.09 | 0.00 0.00 -0.01 | 0.00 0.00 | 2.76 2.75", "O11 | -0.15 4.31 4.39 | 0.02 0.02 -0.03 | 0.00 0.00 | -1.35 -1.37"]}, "curves_in_HSE06": {"columns": "x | Q in u½Å | the cell's energy in eV above its own minimum, of Ca_Hf–Si_Hf(-2) | of Ca_Hf–Si_Hf(-3). Brackets mark a point that the curve leaves out, as one charge's electrons are changing their state there or before it, and a dash one that wasn't obtained.", "points": ["-0.37 | -2.16 | 2.667 | (3.597)", "-0.29 | -1.73 | 1.455 | (2.389)", "-0.21 | -1.25 | 0.630 | (1.567)", "-0.16 | -0.92 | 0.300 | (1.239)", "0.00 | 0.00 | 0.000 | (0.941)", "0.14 | 0.85 | 0.138 | (1.058)", "0.29 | 1.69 | 0.422 | (1.126)", "0.43 | 2.54 | 0.742 | 0.893", "0.57 | 3.38 | 1.050 | 0.568", "0.71 | 4.23 | 1.334 | 0.277", "0.86 | 5.07 | 1.602 | 0.075", "1.00 | 5.92 | 1.882 | 0.000", "1.20 | 7.09 | 2.374 | 0.173", "1.36 | 8.07 | 2.972 | 0.627", "1.53 | 9.05 | 3.842 | 1.423", "1.70 | 10.03 | 5.067 | 2.621"]}, "host_crystal": {"primitive_cell_Å": ["5.1136 0.0000 -0.0068", "0.0000 5.1816 0.0000", "-0.8647 0.0000 5.2237"], "supercell_matrix": [[-1, 2, -1], [1, 2, 1], [2, -1, -1]], "nearest_image_Å": 12.4, "means_over_directions_in_r²SCAN": {"optical_permittivity": 4.55, "static_permittivity": 17.6, "mean_longitudinal_optical_phonon_meV": 83}, "masses_of_one_band_and_valley_in_HSE06": {"electron": {"density_of_states": 1.6, "harmonic_mean": 1.3}, "hole": {"density_of_states": 3.1, "harmonic_mean": 2.7}}}, "notes_on_the_results": {"notes_with_values_in_HSE06_unless_they_name_another_method": ["When the lowest Ca_Hf–Si_Hf(-2) was given an electron, it relaxed to a state 0.75 eV above the lowest Ca_Hf–Si_Hf(-3).", "In HSE06, DD-r²SCAN, HISS and r²SCAN the level stops moving along the line before it reaches the valence band. An excited state, which an extended curve may follow, or other motions could still take it there, so this doesn't show that holes are captured slowly.", "In HSE06, DD-r²SCAN, HISS and r²SCAN an atom moves by over 0.6 Å, so one straight vibration describes the change only roughly."]}, "run_times": ["HSE06 relaxation and search for lower electronic states in our DFT code, 4 runs (144 atoms): 31 to 46 s each on one H100.", "HSE06 in our DFT code: both charges' relaxations, the points of both curves, and the searches for lower electronic states (144 atoms): 264 s on one H100.", "HSE06 relaxation of the perfect supercell, and band edges in the primitive cell, in our DFT code (144 atoms): 19 s on one H200.", "HSE06 electron–phonon couplings with the band edges in our DFT code (144 atoms): 116 s on one H100.", "DD-r²SCAN in our DFT code: both charges' relaxations, the points of both curves, and the searches for lower electronic states (144 atoms): 363 s on one H100.", "DD-r²SCAN relaxation of the perfect supercell, and band edges in the primitive cell, in our DFT code (144 atoms): 17 s on one H200.", "HISS in our DFT code: both charges' relaxations, the points of both curves, and the searches for lower electronic states (144 atoms): 362 s on one H100.", "HISS relaxation of the perfect supercell, and band edges in the primitive cell, in our DFT code (144 atoms): 49 s on one H200.", "r²SCAN in our DFT code: both charges' relaxations, the points of both curves, and the searches for lower electronic states (144 atoms): 1,493 s on 32 vCPUs (Intel Xeon 6975P-C).", "r²SCAN relaxation of the perfect supercell, and band edges in the primitive cell, in our DFT code (144 atoms): 20 s on 32 vCPUs (AMD EPYC)."]}